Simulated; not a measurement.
{"formula": "Ce2Rh2Tl", "space_group": "P4/mbm", "property": "orbital make-up of the electronic states", "method": {"name": "r²SCAN, with Löwdin's projections of the states", "program": "our DFT code", "known_error": "In our tests on 61 crystals, our DFT code and VASP agreed within 0.05 eV on a centre and 1 point on a share nine times in ten, but another choice of orbitals often changes a share by 10 to 60% of itself, and typically moves a centre by 0.1 eV, or by 0.3 for an early metal's d and 0.7 for a metal's p."}, "notes": ["Our DFT code projects the states on free atoms' orbitals, made orthogonal by Löwdin's method, and our own script averages over energy, so counts and shares are approximate.", "A shell's centre is the mean energy of the middle 80% of its filled states, over all its element's atoms, and its marks are the means around their 10% and 90% points. Its count includes its share of the bonds, so a formally empty shell has one too.", "Energies are from the Fermi level, and states are counted down to −12 eV, or −17 for Ce 5d, Tl 6s and Tl 6p. A shell may have gaps between its marks, so its centre is a mean and needn't be a level. Weight in a distant band can pull a mark far out, and the centre too.", "Densities of states are of both spins, and are converged to about 5%, except beside narrow peaks and in dips. Those at the Fermi level are averaged over about 0.1 eV, so beside a steep edge they take in its tail.", "The rest of the states lies in shells that aren't named, such as most elements' outer s, or in no orbital, as between the atoms. Most metals' empty p shells aren't projected on, so their neighbours' counts and shares take in part of that weight.", "The d shell of Ce is wide enough to take in part of the neighbours' states, so its weight in the filled states and at the Fermi level can be too high.", "These states are calculated without spin–orbit coupling, which would split Ce 4f and Tl 6p.", "The remaining notes are on the crystal's structure and ground state.", "r²SCAN leaves the 4f electron of trivalent Ce at the Fermi level, which can make an insulator a metal. A partly filled 4f shell has several states in r²SCAN, and a calculation can end in one that is up to 0.1 eV per atom above the lowest."], "caution": "The crystal's structure or ground state is in some doubt; see the notes after the results.", "structure": {"cell": {"a": 7.706, "c": 3.664}, "sites": [["Ce", "4g", 0.1718, 0.6718, 0], ["Rh", "4h", 0.3655, 0.8655, 0.5], ["Tl", "2b", 0, 0, 0.5]], "relaxed_in": "r²SCAN", "starting_structure": "a calculated one from the Alexandria database"}, "values": {"filled_shells": {"Ce 5d": {"electrons_per_atom": 2.3, "centre_eV": -2.45, "lower_mark_eV": -5.0, "upper_mark_eV": -0.4}, "Ce 4f": {"electrons_per_atom": 1.1, "centre_eV": -0.97, "lower_mark_eV": -2.8, "upper_mark_eV": -0.1}, "Rh 4d": {"electrons_per_atom": 8.3, "centre_eV": -2.57, "lower_mark_eV": -3.6, "upper_mark_eV": -1.4}, "Tl 6s": {"electrons_per_atom": 1.3, "centre_eV": -6.94, "lower_mark_eV": -7.8, "upper_mark_eV": -3.2}, "Tl 6p": {"electrons_per_atom": 1.9, "centre_eV": -2.08, "lower_mark_eV": -3.9, "upper_mark_eV": -0.4}}, "states_at_the_fermi_level_per_eV_per_atom": 1.24, "mean_states_per_eV_per_atom_in_ranges_from_the_fermi_level": {"−1.5 to 0 eV": 0.8, "−0.3 to 0 eV": 0.97, "0 to 0.3 eV": 2.18, "0 to 1.5 eV": 3.93}, "shares_at_the_fermi_level_percent": {"Ce 4f": 60, "Ce 5d": 20, "Tl 6p": 8, "Rh 4d": 6, "Tl 6s": 1, "the rest": 7}, "states_at_the_fermi_level_per_eV_per_atom_of_its_element": {"Ce 5d": 0.61, "Ce 4f": 1.85, "Rh 4d": 0.17, "Tl 6s": 0.036, "Tl 6p": 0.5}}, "ground_state": {"method": "r²SCAN", "program": "our DFT code", "energy_above_hull_meV_per_atom": 0, "magnetic_order": "antiferromagnetic", "kind_of_order_is_decided_in_this_method": false}, "notes_on_the_results": {"notes": ["Within 1.5 eV of the Fermi level the density of states, per eV and atom and averaged over about 0.1 eV, is highest (8.11) at +0.70 eV. It stays above half of that from +0.28 to +0.97 eV. Within 1.5 eV of the Fermi level it is lowest (0.62) at −0.45 eV.", "The remaining notes are on the crystal's structure and ground state.", "The magnetic order is undecided, since the lowest states are too close to rank with confidence. DFT often gives a metal weak moments that the real one lacks, so this one's may not be real.", "Spin–orbit coupling takes the ground state's largest spin moment from 0.27 to 0.12 μB."]}, "run_times": {"this_property": ["Our DFT code, r²SCAN single point with density of states (20 atoms, 160 k-points, 648-point k-mesh for the density of states, spin-polarised): 86 s on 16 vCPUs (AMD EPYC)."]}}